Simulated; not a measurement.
{"formula": "Hf2Zr2C3", "space_group": "C2/m", "property": "surface energy and work function", "of": {"face": "(0 0 1)", "termination": "Zr, with C at 0.67 Å beneath it as cut"}, "method": {"name": "r²SCAN on a slab", "program": "dft", "known_error": "In our r²SCAN tests, work functions were 0.2 eV too low on average and up to 0.7 (37 faces of 16 crystals), and five elements' mean surface energies within 21% of measurement; compounds' are untested."}, "notes": ["The surface stress is rough: in our test on one face of a metal, it went from 0.8 to 1.9 N/m with the mesh and the thickness.", "The slab is bare and stoichiometric. A learned potential (PET-OMat) chose its cut and starting positions, from which r²SCAN relaxed it. A reconstruction may have been missed, and no other thickness was tried.", "The values leave out spin–orbit coupling."], "structure": {"cell": {"a": 10.911, "b": 3.314, "c": 5.735, "beta": 99.52}, "sites": [["Hf", "4i", 0.3741, 0, 0.1098], ["Zr", "4i", 0.1329, 0, 0.3683], ["C", "2a", 0, 0, 0], ["C", "4i", 0.2508, 0, 0.7507]], "relaxed_in": "r²SCAN", "starting_structure": "a calculated one from the Alexandria database", "slab": {"atoms": 21, "thickness_A": 17.0, "surface_cell": {"a": 3.31, "b": 5.7, "gamma": 106.9}}}, "values": {"surface_energy_J_per_m2": 2.15, "work_function_eV": 3.06, "tensile_surface_stress_averaged_over_directions_N_per_m": 1.7, "outer_atoms_move_out_from_slab_middle_A": {"Zr": -0.13}}, "ground_state": {"method": "r²SCAN", "program": "dft", "energy_above_hull_meV_per_atom": 20, "magnetic_order": "none"}, "notes_on_the_results": {"notes": ["The cut breaks 22.1 Hf–Zr (3.43 Å), 16.6 Zr–Zr (3.21 to 3.48 Å) and 11.1 Zr–C (2.35 Å) bonds per nm², for the two new faces together."]}, "run_times": {"this_property": ["The learned potential PET-OMat, first guess at the structure, which DFT may not use (7 atoms): 9 s on 4 vCPUs (AMD EPYC).", "The learned potential PET-OMat, screening and relaxations of candidate slabs, 3 runs (at most 112 atoms): from 40 s (1 face) to 2.9 min (15 faces) on 16 vCPUs (AMD EPYC), summing to 4.3 min.", "r²SCAN relaxation in a fixed cell, 4 runs (cell with vacuum, 5 steps): from 34 s (21 atoms, 121 k-points) to 89 s (42 atoms, 42 k-points) on 16 vCPUs (AMD EPYC), summing to 3.5 min.", "r²SCAN single point, 8 runs: from 21 s (7 atoms, 2,176 k-points) to 85 s (42 atoms, 90 k-points, cell with vacuum) on 16 vCPUs (AMD EPYC), summing to 6.1 min.", "Together these used 3.7 vCPU-hours.", "These runs were for 4 cuts of its faces together."]}}